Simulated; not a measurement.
{"formula": "Cs2KCa2Br7", "space_group": "I4/mmm", "property": "electric field gradients and quadrupole couplings", "method": {"name": "r²SCAN+rVV10", "program": "dft", "known_error": "In our tests on 74 crystals, 83 quadrupole couplings of various elements lay typically 10% from the measured ones, and within 25% four times in five, though small ones can be far off."}, "notes": ["The gradients are for atoms at rest. Vzz is the tensor's principal value of largest size. A coupling is the size of eQVzz/h, for the isotope's tabulated quadrupole moment Q (Stone, IAEA, INDC(NDS)-0833, 2021). A site's number counts its element's sites in the structure's order.", "The remaining notes are on the crystal's structure and ground state.", "The gap of a halide in r²SCAN+rVV10 is typically 25 to 35% too narrow, by our tests."], "structure": {"cell": {"a": 5.615, "c": 28.879}, "sites": [["Cs", "4e", 0, 0, 0.1805], ["K", "2a", 0, 0, 0], ["Ca", "4e", 0, 0, 0.4016], ["Br", "2b", 0, 0, 0.5], ["Br", "4e", 0, 0, 0.3035], ["Br", "8g", 0, 0.5, 0.0924]], "relaxed_in": "r²SCAN+rVV10", "starting_structure": "a calculated one from the Alexandria database"}, "values": {"sites": {"Cs": {"Vzz_1e21_V_per_m2": -2.68, "asymmetry": 0.0, "isotope": "133Cs", "quadrupole_coupling_size_MHz": 0.222, "highest_NQR_line_MHz": 0.048}, "K": {"Vzz_1e21_V_per_m2": 0.167, "asymmetry": 0.0, "isotope": "39K", "quadrupole_coupling_size_MHz": 0.243, "highest_NQR_line_MHz": 0.122}, "Ca": {"Vzz_1e21_V_per_m2": -0.43, "asymmetry": 0.0, "isotope": "43Ca", "quadrupole_coupling_size_MHz": 0.42, "highest_NQR_line_MHz": 0.09}, "Br1": {"Vzz_1e21_V_per_m2": 7.17, "asymmetry": 0.0, "Vzz_axis": "along c (towards a neighbouring Ca)", "isotope": "79Br", "quadrupole_coupling_size_MHz": 53.5, "highest_NQR_line_MHz": 26.8}, "Br2": {"Vzz_1e21_V_per_m2": 2.94, "asymmetry": 0.0, "Vzz_axis": "along c (towards a neighbouring Ca)", "isotope": "79Br", "quadrupole_coupling_size_MHz": 22.0, "highest_NQR_line_MHz": 11.0}, "Br3": {"Vzz_1e21_V_per_m2": 6.19, "asymmetry": 0.31, "Vzz_axis": "at right angles to c (towards a neighbouring Ca)", "isotope": "79Br", "quadrupole_coupling_size_MHz": 46.2, "highest_NQR_line_MHz": 23.5}}}, "ground_state": {"method": "r²SCAN+rVV10", "program": "dft", "energy_above_hull_meV_per_atom": 43, "magnetic_order": "none"}, "notes_on_the_results": {"notes": ["By Löwdin's projections, Br1's p orbital along the axis of Vzz holds 1.80 electrons, and the two across it 1.90 each on average; Br2's p orbital along the axis of Vzz holds 1.80 electrons, and the two across it 1.85 each on average; Br3's p orbital along the axis of Vzz holds 1.79 electrons, and the two across it 1.86 each on average. These counts move charge from anions to cations, so they compare only between sites with like neighbours, and to about 0.03 electron. In our tests an imbalance of under 0.2 electron followed the gradient poorly."]}, "run_times": {"this_property": ["r²SCAN+rVV10 single point with electric field gradients (12 atoms, 100 k-points): 39 s on 4 vCPUs (Intel Xeon).", "r²SCAN+rVV10 single point (12 atoms, 100 k-points): 28 s on 4 vCPUs (Intel Xeon).", "Together these used 4.5 vCPU-minutes."]}}